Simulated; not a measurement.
{"capacitor": "A film of wurtzite Al₀.₆₇Sc₀.₃₃N (0001), 8 cation planes thick, at the polar bulk's lattice, between Al(111) electrodes, with 1/3 N added for each outermost cation at the top face", "model": "It's a periodic stack at 0 K, which starts as one domain with abrupt, coherent interfaces, though the search may move their outermost anions. One slab of the electrode joins the film's top to the next image's bottom, which shorts the capacitor. The cell's area is 27.6 Å², each plane has 3 of the film's cations, and the electrodes are strained onto it. The alloy is one ordered arrangement, with the same composition in every layer, and its rarer cations in zigzag chains of neighbours across the film, so its gap can differ from a random alloy's. Unless a change is named, the film starts stoichiometric, in whole bilayers. Polarisation is counted from the flat, layered form's, so it points to the metal-polar face.", "method": "Plane-wave PAW DFT in VASP 6.6.1 at 520 eV, with 6 irreducible k-points, Gaussian smearing of 0.15 eV and no spin. For each face the learned potential PET-MAD proposed structures, from a basin-hopping search of the registry and the outermost atoms' places, at one orientation of the electrode. Where it found several low ones, they were ranked by three DFT steps each, in a film of 6 cation planes whose middle was held as in the bulk. The whole stack's atoms and its third cell vector were then relaxed in r²SCAN+rVV10, with PET-MAD proposing the steps. Every other method is a single point on that structure. A barrier is the distance from the Fermi level to the film's band edge, extrapolated to its outermost cations along the straight line of the electrostatic potential at its middle's atoms, whose slope is the field. In a polar (001) fluorite that line is fitted with a tail from each face, which falls to 31% a plane, so its field is the one that the middle would have without the faces' distortions. r²SCAN+rVV10's edges are those of a crystal that repeats the film's middle, on a Γ-centred mesh and without spin–orbit coupling. Each other method's edges are those, moved by its difference from r²SCAN+rVV10 in the bulk. r²SCAN+rVV10, PBEsol, LDA and RPBE, whose gaps are too small, are each self-consistent in the whole stack, as is TASK, whose gap is wider. The values with HSE06's edges keep r²SCAN+rVV10's potential and Fermi level in the stack. The polarisation is the Berry phase of the crystal that repeats the middle, and the displacement field adds the electrons' response to the film's field, by PBEsol's optical permittivity. A layer's offset is null where it lacks a fifth or more of the bulk's anions. A contact is a pair within 1.2 times the sum of its covalent radii, and isn't a bond where anions lie between two metals.", "known_errors": "These ideal interfaces miss our marks against measured ones, which are rough, oxidised and full of defects. Our 52 barriers with HSE06's edges are a mean of 0.6 eV (28%) off, counting three that we couldn't calculate as wholly wrong, and their changes between electrodes 0.47 eV (94%), with 71% of signs right. In GaN the Fermi level always came out too near the valence band, by up to 1.2 eV. In our own tests, HSE06 in the whole stack differed from its edges alone by a mean of 0.15 eV, and by up to 0.7 (25%). An electrode twice as thick moved two stacks' barriers by up to 0.07 eV (3%), and Quantum ESPRESSO matched VASP's PBEsol barriers to a mean of 0.01 eV (under 1%). The barriers' changes on switching also miss our mark. Eight are a mean of 0.7 eV (130%) from measured ones, which is worse than guessing no change. SrRuO₃'s screening length on BaTiO₃ is 2.1 and 3.4 times two measured ones. An electrode twice as thick moved two stacks' changes by 0.05 eV (14 and 10%). The four built-in voltages that we checked against measurements were a mean of 1.3 V (about 190%) off, and two had the wrong sign. These energies have no measured values to be checked against. Faces of nearly the same energy can have very different barriers, and the search can miss a lower one. Between HfO₂, Hf₀.₅Zr₀.₅O₂ and ZrO₂ on one electrode, beyond the usual shift between those films, 30% of the barriers differed by over 0.25 eV (14% of their mean), and the worst by 2.5 eV, which can reverse the change on switching. So such a difference may come from the face that was found, and not from the film or electrode.", "numerical_checks": {"polarised_upwards": "The relaxation took 5 DFT points, and left a largest force of 0.016 eV/Å. A single point with spin ended with no moment over 0.05 µB. A finer k-mesh moves PBEsol's barriers by up to 0.014 eV (0.5% of its gap), and the voltage across the film from -0.003 to -0.005 V.", "polarised_downwards": "The relaxation took 5 DFT points, and left a largest force of 0.020 eV/Å. A single point with spin ended with no moment over 0.05 µB. A finer k-mesh moves PBEsol's barriers by up to 0.022 eV (0.8% of its gap), and the voltage across the film from -0.255 to -0.254 V (by 0%)."}, "doubts": ["Some of these results are doubtful; see the notes after them."], "the_film's_bulk": {"lattice": "stress-free", "atoms_in_its_cell": 12, "that_cell's_r²SCAN+rVV10_edges_A": [5.636, 5.657, 4.96], "angles_deg": [90.0, 90.0, 119.9], "gaps_eV": {"r²SCAN+rVV10": 3.28, "PBEsol": 2.8, "LDA": 2.75, "RPBE": 2.94, "TASK": 3.93, "HSE06": 4.2}, "the_polar_phase's_r²SCAN+rVV10_polarisation_across_the_film_uC_per_cm2": 106.3, "its_PBEsol_optical_permittivity": 5.7}, "the_electrodes": {"crystal": "fcc Al", "face": "Al(111)", "r²SCAN+rVV10_bulk_a_b_c_A": [3.984, 3.984, 3.984], "principal_strains_to_fit_the_film_percent": [0.5, 0.0], "atomic_planes": 5, "atoms_in_its_first_plane": {"Al": 4}}, "on_switching": {"about": "Each polarity has its own lowest interfaces, so these include any change in their bonding or registry, which a real electrode may not follow. The effective screening length is ε₀ times the barrier's change over the displacement field's, and is negative where that bonding outweighs the imperfect screening.", "the_bottom_electrode": {"electron_barrier_with_the_polarisation_pointing_away_less_towards_it_eV": {"r²SCAN+rVV10": -0.29, "PBEsol": -0.23, "LDA": -0.21, "RPBE": -0.25, "TASK": -0.38, "the_methods_agree_in_sign": "yes", "PBEsol_on_a_finer_k-mesh": -0.22}, "r²SCAN+rVV10_effective_screening_length_A": -0.012}, "the_top_electrode": {"electron_barrier_with_the_polarisation_pointing_away_less_towards_it_eV": {"r²SCAN+rVV10": -0.02, "PBEsol": -0.02, "LDA": -0.02, "RPBE": -0.02, "TASK": 0.03, "the_methods_agree_in_sign": "too close to tell", "PBEsol_on_a_finer_k-mesh": -0.03}, "r²SCAN+rVV10_effective_screening_length_A": -0.001}, "built-in_voltage_as_the_top's_electron_barrier_less_the_bottom's_interpolated_to_no_displacement_field_V": {"r²SCAN+rVV10": -0.14, "PBEsol": -0.13, "LDA": -0.13, "RPBE": -0.13, "TASK": -0.16, "the_methods_agree_in_sign": "yes"}, "mean_of_the_two_electron_barriers_upwards_less_downwards_eV": {"r²SCAN+rVV10": -0.14, "PBEsol": -0.11, "LDA": -0.1, "RPBE": -0.12, "TASK": -0.21, "the_methods_agree_in_sign": "yes"}, "energy_polarised_upwards_less_downwards_J_per_m2": {"the_methods_agree_in_sign": "yes"}}, "what_the_change_does": {"about": "These are against the same capacitor with no change. The changed face was searched afresh, so they include any change in its reconstruction or registry, which can outweigh a small change's own effect. The N comes from N₂ at 0 K, with no zero-point energy or correction of the molecule's binding.", "without_the_change": "It stays polar, with 101% of the bulk's polarisation across its middle.", "polarised_upwards": {"outcome": "It stays polar, with 100% of the bulk's polarisation across its middle.", "shift_of_the_top's_electron_barrier_eV": {"r²SCAN+rVV10": -0.28, "PBEsol": -0.24, "LDA": -0.24, "RPBE": -0.25, "TASK": -0.33, "the_methods_agree_in_sign": "yes"}, "energy_of_the_change_eV_for_each_atom_added": {"r²SCAN+rVV10": -2.72, "PBEsol": -2.29, "LDA": -2.75, "RPBE": -1.68, "the_methods_agree_in_sign": "yes", "PBEsol_on_a_finer_k-mesh": -2.3}}, "polarised_downwards": {"outcome": "It stays polar, with 102% of the bulk's polarisation across its middle.", "shift_of_the_top's_electron_barrier_eV": {"r²SCAN+rVV10": -0.13, "PBEsol": -0.13, "LDA": -0.14, "RPBE": -0.12, "TASK": -0.09, "the_methods_agree_in_sign": "yes"}, "energy_of_the_change_eV_for_each_atom_added": {"r²SCAN+rVV10": -2.79, "PBEsol": -2.43, "LDA": -2.88, "RPBE": -1.95, "the_methods_agree_in_sign": "yes", "PBEsol_on_a_finer_k-mesh": -2.34}}}, "polarised_upwards": {"outcome": "It stays polar, with 100% of the bulk's polarisation across its middle.", "between_the_outermost_cation_planes_A": 17.4, "barriers_at_the_bottom_and_top_eV": {"HSE06's edges on r²SCAN+rVV10's line-up": {"for_electrons": [1.19, 1.2], "for_holes": [3.03, 3.02]}, "r²SCAN+rVV10": {"for_electrons": [0.86, 0.86], "for_holes": [2.45, 2.45]}, "PBEsol": {"for_electrons": [0.64, 0.63], "for_holes": [2.18, 2.19]}, "LDA": {"for_electrons": [0.59, 0.57], "for_holes": [2.18, 2.2]}, "RPBE": {"for_electrons": [0.75, 0.75], "for_holes": [2.22, 2.22]}, "TASK": {"for_electrons": [1.14, 1.16], "for_holes": [2.8, 2.79]}, "PBEsol_on_a_finer_k-mesh": {"for_electrons": [0.62, 0.62], "for_holes": [2.2, 2.2]}}, "upward_field_in_the_film_MV_per_cm": {"r²SCAN+rVV10": 0.0, "PBEsol": 0.0, "LDA": -0.1, "RPBE": 0.0, "TASK": 0.1}, "r²SCAN+rVV10_in_the_middle": {"upward_polarisation_of_its_structure_at_no_field_uC_per_cm2": 106.4, "upward_displacement_field_uC_per_cm2": 106.4, "strain_across_the_film_percent": 0.1}, "r²SCAN+rVV10_cation_planes_from_the_bottom": {"height_A": [0.0, 2.49, 4.98, 7.47, 9.95, 12.43, 14.89, 17.4], "cations'_offset_above_their_layer's_anions_A": [0.49, 0.51, 0.51, 0.51, 0.5, 0.5, 0.49, 0.53], "that_offset_in_the_bulk_A": [0.5, 0.5, 0.5, 0.5, 0.5, 0.5, 0.5, 0.5], "states_at_the_Fermi_level_per_eV_and_cation": [0.022, 0.0031, 0.00047, 0.00012, 0.00011, 0.00076, 0.0038, 0.039], "cations'_mean_Bader_charge_e": [2.22, 2.23, 2.22, 2.23, 2.23, 2.23, 2.23, 2.11]}, "r²SCAN+rVV10_interfaces": {"bottom": {"outermost_cations_to_the_electrode's_first_plane_A": 2.58, "that_plane's_buckling_A": 0.83, "outermost_non-metals'_heights_beyond_those_cations_A": {"N": [0.34, 0.55, 0.57]}, "contacts_from_the_film_to_the_electrode": [{"pair": "N–Al", "per_nm2": 10.9, "shortest_and_mean_A": [1.92, 1.95]}, {"pair": "Sc–Al", "per_nm2": 14.5, "shortest_and_mean_A": [2.93, 3.24]}], "Bader_charge_of_the_electrode's_nearer_half_e_per_nm2": 5.67, "outermost_non-metals'_mean_Bader_charges_e": {"N": -2.28}, "search": "PET-MAD relaxed 192 structures, and DFT tried 4. In J/m² over the chosen one they had 0.00, 0.16, 0.41, 0.45 in r²SCAN+rVV10, roughly, and 0.00, 0.07, 0.30, 0.31 on PET-MAD."}, "top": {"outermost_cations_to_the_electrode's_first_plane_A": 2.79, "that_plane's_buckling_A": 0.35, "outermost_non-metals'_heights_beyond_those_cations_A": {"N": [-0.54, -0.54, -0.52, 1.87]}, "contacts_from_the_film_to_the_electrode": [{"pair": "N–Al", "per_nm2": 10.9, "shortest_and_mean_A": [1.88, 1.89]}, {"pair": "Sc–Al", "per_nm2": 3.6, "shortest_and_mean_A": [2.98, 2.98]}], "Bader_charge_of_the_electrode's_nearer_half_e_per_nm2": 5.26, "outermost_non-metals'_mean_Bader_charges_e": {"N": -2.28}, "search": "PET-MAD relaxed 192 structures, and DFT tried 4. In J/m² over the chosen one they had 0.04, 0.00, 0.02, 0.26 in r²SCAN+rVV10, roughly, and -0.04, 0.00, 0.01, 0.22 on PET-MAD."}}, "r²SCAN+rVV10_structure": {"formula": "N25Sc8Al36", "cell_A": [[5.636, 0.0, 0.0], [-2.818, 4.905, 0.0], [1.674, 1.737, 32.233]], "atoms_x_y_z_A": "Al 4.22 0.85 -5.14; Al 2.81 3.19 -5.10; Al 1.49 0.81 -5.10; Al 0.01 3.25 -4.72; Al 2.80 4.90 -3.14; Al 4.27 2.15 -2.44; Al 1.53 2.66 -2.44; Al 2.44 0.04 -2.30; N 1.70 3.07 -0.57; N 4.53 1.87 -0.55; N 2.08 0.01 -0.34; Sc 5.54 0.01 -0.21; Al 2.79 1.70 0.10; Al -0.03 3.23 0.11; N 2.85 1.80 1.96; N 0.03 3.13 1.97; N 5.43 0.01 2.03; Sc 1.87 0.01 2.43; Al 4.64 1.67 2.53; Al 1.82 3.26 2.53; N 4.57 1.78 4.41; N 1.75 3.15 4.41; N 1.97 0.01 4.60; Sc 5.53 0.01 4.95; Al -0.03 3.24 5.00; Al 2.79 1.69 5.00; N 0.05 3.14 6.89; N 2.86 1.79 6.89; N 5.45 0.01 7.11; Sc 1.91 0.01 7.41; Al 4.64 1.70 7.49; Al 1.82 3.23 7.49; N 4.56 1.80 9.37; N 1.74 3.13 9.37; N 1.98 0.01 9.59; Sc 5.52 0.01 9.89; Al -0.03 3.23 9.98; Al 2.79 1.70 9.98; N 0.05 3.12 11.85; N 2.87 1.81 11.85; N 5.44 0.01 12.08; Sc 1.91 0.01 12.34; Al 4.63 1.70 12.47; Al 1.82 3.22 12.47; N 4.55 1.81 14.35; N 1.73 3.12 14.35; N 2.00 0.01 14.48; Sc 5.55 0.01 14.77; Al -0.04 3.25 14.95; Al 2.78 1.68 14.95; N 0.01 3.16 16.86; N 2.83 1.77 16.86; N 5.45 0.02 16.87; Al 4.65 1.65 17.36; Al 1.83 3.29 17.39; Sc 1.83 0.01 17.44; N 1.82 3.32 19.27; Al 4.63 0.13 20.07; Al 0.35 2.50 20.12; Al 3.29 2.50 20.12; Al 1.81 0.07 20.42; Al 4.58 1.69 22.47; Al 3.15 4.15 22.52; Al 0.40 4.14 22.53; Al 1.76 1.73 22.60; Al -1.08 3.33 24.75; Al 0.31 0.88 24.86; Al 3.16 0.89 24.88; Al 1.74 3.38 24.92"}}, "polarised_downwards": {"outcome": "It stays polar, with 102% of the bulk's polarisation across its middle.", "between_the_outermost_cation_planes_A": 17.43, "barriers_at_the_bottom_and_top_eV": {"HSE06's edges on r²SCAN+rVV10's line-up": {"for_electrons": [1.48, 1.18], "for_holes": [2.79, 3.09]}, "r²SCAN+rVV10": {"for_electrons": [1.14, 0.84], "for_holes": [2.22, 2.52]}, "PBEsol": {"for_electrons": [0.87, 0.61], "for_holes": [2.01, 2.26]}, "LDA": {"for_electrons": [0.8, 0.55], "for_holes": [2.03, 2.28]}, "RPBE": {"for_electrons": [0.99, 0.73], "for_holes": [2.03, 2.29]}, "TASK": {"for_electrons": [1.53, 1.19], "for_holes": [2.48, 2.81]}, "PBEsol_on_a_finer_k-mesh": {"for_electrons": [0.84, 0.59], "for_holes": [2.03, 2.29]}}, "upward_field_in_the_film_MV_per_cm": {"r²SCAN+rVV10": -1.7, "PBEsol": -1.5, "LDA": -1.4, "RPBE": -1.5, "TASK": -1.9}, "r²SCAN+rVV10_in_the_middle": {"upward_polarisation_of_its_structure_at_no_field_uC_per_cm2": -108.0, "upward_displacement_field_uC_per_cm2": -108.9, "strain_across_the_film_percent": 0.1}, "r²SCAN+rVV10_cation_planes_from_the_bottom": {"height_A": [0.0, 2.52, 4.99, 7.47, 9.95, 12.44, 14.93, 17.43], "cations'_offset_above_their_layer's_anions_A": [-0.55, -0.5, -0.51, -0.51, -0.51, -0.52, -0.52, -0.49], "that_offset_in_the_bulk_A": [-0.5, -0.5, -0.5, -0.5, -0.5, -0.5, -0.5, -0.5], "states_at_the_Fermi_level_per_eV_and_cation": [0.04, 0.0074, 0.00081, 0.00019, 6.7e-05, 0.00031, 0.0021, 0.024], "cations'_mean_Bader_charge_e": [2.05, 2.23, 2.23, 2.23, 2.23, 2.22, 2.23, 2.23]}, "r²SCAN+rVV10_interfaces": {"bottom": {"outermost_cations_to_the_electrode's_first_plane_A": 2.69, "that_plane's_buckling_A": 0.14, "outermost_non-metals'_heights_beyond_those_cations_A": {"N": [-0.58, -0.56, -0.52]}, "contacts_from_the_film_to_the_electrode": [{"pair": "Al–Al", "per_nm2": 3.6, "shortest_and_mean_A": [2.75, 2.75]}, {"pair": "Sc–Al", "per_nm2": 10.9, "shortest_and_mean_A": [3.06, 3.13]}], "Bader_charge_of_the_electrode's_nearer_half_e_per_nm2": -2.73, "outermost_non-metals'_mean_Bader_charges_e": {"N": -2.24}, "search": "PET-MAD relaxed 192 structures, and DFT tried 2. In J/m² over the chosen one they had 0.01, 0.00 in r²SCAN+rVV10, roughly, and -0.04, 0.00 on PET-MAD."}, "top": {"outermost_cations_to_the_electrode's_first_plane_A": 2.64, "that_plane's_buckling_A": 1.14, "outermost_non-metals'_heights_beyond_those_cations_A": {"N": [0.37, 0.54, 0.55, 3.01]}, "contacts_from_the_film_to_the_electrode": [{"pair": "N–Al", "per_nm2": 25.3, "shortest_and_mean_A": [1.9, 1.91]}, {"pair": "Sc–Al", "per_nm2": 14.5, "shortest_and_mean_A": [3.18, 3.23]}], "Bader_charge_of_the_electrode's_nearer_half_e_per_nm2": 14.24, "outermost_non-metals'_mean_Bader_charges_e": {"N": -2.32}, "search": "PET-MAD relaxed 192 structures, and DFT tried 3. In J/m² over the chosen one they had 0.00, 0.27, 0.26 in r²SCAN+rVV10, roughly, and 0.00, 0.18, 0.27 on PET-MAD."}}, "r²SCAN+rVV10_structure": {"formula": "N25Sc8Al36", "cell_A": [[5.636, 0.0, 0.0], [-2.818, 4.905, 0.0], [0.794, 2.016, 32.577]], "atoms_x_y_z_A": "Al 2.03 1.10 -7.46; Al 3.48 3.58 -7.43; Al 0.63 3.57 -7.40; Al 4.86 1.14 -7.31; Al 2.07 2.70 -5.10; Al 3.46 0.26 -5.05; Al 0.67 0.26 -5.02; Al -0.76 2.72 -4.98; Al 2.07 4.30 -2.77; Al 0.71 1.88 -2.70; Al 3.54 1.89 -2.66; Al -0.75 4.35 -2.64; Sc 0.81 4.88 -0.04; Al 3.67 3.25 0.01; Al 0.84 1.61 0.03; N -2.77 4.88 0.52; N 2.65 1.76 0.56; N -0.17 3.11 0.58; Al 2.71 1.65 2.46; Al -0.11 3.22 2.47; Sc 2.76 4.88 2.63; N 0.66 4.89 2.93; N 0.93 1.78 3.07; N 3.75 3.09 3.08; Al 3.67 3.20 4.95; Al 0.85 1.67 4.95; Sc 0.75 4.89 5.07; N -2.77 4.89 5.35; N 2.62 1.77 5.57; N -0.20 3.10 5.57; Al 2.70 1.67 7.44; Al -0.12 3.20 7.44; Sc 2.78 4.89 7.53; N 0.69 4.89 7.85; N 3.74 3.10 8.05; N 0.92 1.77 8.05; Al 3.66 3.20 9.93; Al 0.85 1.67 9.93; Sc 0.76 4.89 10.01; N -2.78 4.89 10.32; N 2.62 1.76 10.54; N -0.20 3.10 10.54; Al 2.70 1.66 12.42; Al -0.12 3.20 12.42; Sc 2.78 4.89 12.46; N 0.70 4.89 12.83; N 3.73 3.12 13.02; N 0.91 1.75 13.02; Al 0.85 1.64 14.90; Al 3.66 3.23 14.91; Sc 0.80 4.89 14.99; N -2.77 4.88 15.41; N 2.64 1.76 15.47; N -0.18 3.11 15.47; Al 2.70 1.66 17.33; Al -0.12 3.20 17.33; Sc 2.77 4.88 17.65; N 0.61 4.89 17.80; N 3.77 3.04 17.98; N 0.96 1.82 17.98; Al 0.36 4.79 19.73; Al -1.61 2.85 19.85; Al 1.02 2.14 19.85; N 2.74 1.58 20.44; Al 2.71 4.89 20.86; Al 2.77 1.53 22.38; Al -1.43 3.96 22.86; Al 1.31 4.00 22.90; Al -0.03 1.62 22.92"}}, "notes_on_the_results": {"doubts": ["With the film polarised upwards, the bottom electrode's plane 1, counted from the film, rearranged, with atoms 0.4 Å (rms) from its crystal's sites.", "With the film polarised downwards, the top electrode's plane 1, counted from the film, rearranged, with atoms 0.6 Å (rms) from its crystal's sites.", "In the capacitor that it's compared with, the bottom electrode's plane 1, counted from the film, rearranged, with atoms 0.4 Å (rms) from its crystal's sites."]}, "run_times": ["r²SCAN+rVV10 relaxation of the film's bulk crystal in VASP (12 atoms): 1,844 s on 32 vCPUs (AMD EPYC).", "r²SCAN+rVV10, PBEsol, LDA, RPBE, TASK band edges of the film's bulk crystal in VASP (12 atoms): 82 s on 32 vCPUs (Intel Xeon).", "HSE06 band edges of the film's bulk crystal in VASP (12 atoms): 927 s on 32 vCPUs (AMD EPYC).", "r²SCAN+rVV10 Berry phases and PBEsol optical permittivity of the film's bulk crystal in VASP (12 atoms): 672 s on 32 vCPUs (AMD EPYC).", "r²SCAN+rVV10 relaxation of an electrode's bulk crystal in VASP (4 atoms): 194 s on 16 vCPUs (AMD EPYC).", "r²SCAN+rVV10 relaxation and single points of a molecule in VASP (2 atoms): 178 s on 16 vCPUs (AMD EPYC).", "search for an interface's structure with the learned potential PET-MAD, 4 runs (44 to 45 atoms): 204 to 266 s each on 32 vCPUs (AMD EPYC, Intel Xeon).", "first relaxation of a capacitor with the learned potential PET-MAD, 15 runs (56 to 69 atoms): 13 to 31 s each on 8 vCPUs (AMD EPYC, Intel Xeon).", "r²SCAN+rVV10 relaxation of a capacitor in VASP, with steps from PET-MAD, 15 runs (56 to 69 atoms): 448 to 1,318 s each on 32 vCPUs (AMD EPYC, Intel Xeon).", "r²SCAN+rVV10 single point of a capacitor in VASP, with Bader charges by critic2, 3 runs (68 to 69 atoms): 248 to 518 s each on 32 vCPUs (AMD EPYC, Intel Xeon).", "PBEsol, LDA, RPBE single points of a capacitor in VASP, 3 runs (68 to 69 atoms): 239 to 355 s each on 32 vCPUs (AMD EPYC).", "PBEsol single point of a capacitor in VASP, 3 runs (68 to 69 atoms): 165 to 309 s each on 32 vCPUs (AMD EPYC).", "r²SCAN+rVV10 single point of a capacitor with spin in VASP, 3 runs (68 to 69 atoms): 531 to 855 s each on 32 vCPUs (AMD EPYC, Intel Xeon).", "TASK single point of a capacitor in VASP, 3 runs (68 to 69 atoms): 204 to 365 s each on 32 vCPUs (AMD EPYC).", "r²SCAN+rVV10 band edges and Berry phase of a crystal that repeats the film's middle in VASP, 3 runs (12 atoms): 80 to 90 s each on 32 vCPUs (AMD EPYC, Intel Xeon)."]}